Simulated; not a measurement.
{"formula": "CrTiO4", "space_group": "P2/c", "property": "electric field gradients and quadrupole couplings", "method": {"name": "r²SCAN+U (U = 1 eV on Cr and 1.4 eV on Ti)", "program": "dft", "known_error": "In our tests on 74 crystals, none a known magnet or with a U, 83 quadrupole couplings lay typically 10% from the measured ones, but small ones can be far off, and in four salts with nearly degenerate d orbitals Fe's Mössbauer splittings were mostly 1.6 to 3 times too large."}, "notes": ["The gradients are for atoms at rest. Vzz is the tensor's principal value of largest size. A coupling is the size of eQVzz/h, for the isotope's tabulated quadrupole moment Q (Stone, IAEA, INDC(NDS)-0833, 2021). A site's number counts its element's sites in the structure's order.", "The gradients are those of the magnetic state, whose order, uneven filling of the orbitals or slight distortion can give a site a gradient or an asymmetry that the structure's symmetry forbids. Where it makes a site's atoms differ, the largest is given. An NQR line leaves out the hyperfine field of that order, which would split it.", "The remaining notes are on the crystal's structure and ground state.", "r²SCAN+U can choose the wrong magnetic order, or give one to a crystal that really has none."], "caution": "The crystal's structure or ground state is in some doubt; see the notes after the results.", "values": {"sites": {"Cr": {"Vzz_1e21_V_per_m2": -6.78, "asymmetry": 0.3, "isotope": "53Cr", "quadrupole_coupling_size_MHz": 24.6, "highest_NQR_line_MHz": 12.5}, "Ti": {"Vzz_1e21_V_per_m2": 2.88, "asymmetry": 0.71, "Vzz_axis": "along b", "isotope": "49Ti", "quadrupole_coupling_size_MHz": 17.2, "highest_NQR_line_MHz": 3.49}, "O1": {"Vzz_1e21_V_per_m2": -4.56, "asymmetry": 0.12, "isotope": "17O", "quadrupole_coupling_size_MHz": 2.82, "highest_NQR_line_MHz": 0.845}, "O2": {"Vzz_1e21_V_per_m2": 3.87, "asymmetry": 0.57, "isotope": "17O", "quadrupole_coupling_size_MHz": 2.4, "highest_NQR_line_MHz": 0.681}}}, "structure": {"cell": {"a": 4.447, "b": 5.384, "c": 4.93, "beta": 91.93}, "sites": [["Cr", "2e", 0, 0.1534, 0.25], ["Ti", "2f", 0.5, 0.6695, 0.25], ["O", "4g", 0.2252, 0.1177, 0.9196], ["O", "4g", 0.2679, 0.3764, 0.4094]], "relaxed_in": "r²SCAN+U (U = 1 eV on Cr and 1.4 eV on Ti)", "starting_structure": "a calculated one from the Alexandria database"}, "ground_state": {"method": "r²SCAN+U", "program": "dft", "energy_above_hull_meV_per_atom": 67, "magnetic_order": "ferromagnetic"}, "notes_on_the_results": {"notes": ["The remaining notes are on the crystal's structure and ground state.", "Another structure of this formula, one from Alexandria in space group P2_1/c, lies 17 meV per atom below the crystal.", "The electrons with a U may settle in several states, and this is the lowest that a search found in this cell.", "In our tests on oxides of tetravalent or pentavalent Cr, so narrow a gap in r²SCAN with a U was typically a quarter of HSE06's. So it may be several times too narrow, though the only one that we could set against measurement was too wide."]}, "run_times": {"this_property": ["r²SCAN+U single point with electric field gradients (12 atoms, 336 k-points, spin-polarised): 20 s on 16 vCPUs (AMD EPYC)."]}}